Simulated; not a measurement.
{"formula": "Y2CoIr2", "space_group": "Immm", "property": "relaxed structure and formation energy", "method": {"name": "r²SCAN", "program": "dft", "known_error": "On magnetic metals in our tests, it missed measured formation enthalpies by 0.08 eV per atom and volumes by 2% on average. Its competing phases and elements may have used any of our builds. Put on one zero, their energies agreed within 0.13 meV per atom in nine of ten, but about one magnetic run in fifty ended in another state."}, "notes": ["A learned potential took the relaxation's first steps, and DFT finished it. No distortion of lower symmetry was looked for, except any that an order of spins or orbitals brings, so the crystal may be unstable against one.", "The values with spin–orbit coupling rest on a further run, with no atom moved and the spins started along c. All the others leave it out.", "The hull is built from a list of measured and predicted phases of these elements, in the same method. Most of those were relaxed by a learned potential and then loosely by DFT, which in a few left the potential's cell as it was.", "In our tests the cohesive energies of 22 transition metals missed by 0.4 eV per atom on average, and a compound carries its elements' errors in proportion.", "The states at the Fermi level are averaged over about 0.1 eV.", "The formation energy is relative to hcp Y (ferromagnetic in r²SCAN, unlike the real metal; the moments lower that metal by about 40 meV per Y atom), ferromagnetic fcc Co (lower in r²SCAN than its usual form) and fcc Ir.", "Our list of phases has no other structure of this formula, so none was compared.", "r²SCAN puts the magnetic metals Cr, Fe and Co too low in energy beside many of their compounds, so one that has been made can seem unstable, most of all where that element is among its competing phases. In our tests, the formation energies of CoSb, Co₂P, Zr₂Co, HfCo₂, FeGe, FeSi and Cr₃Si lay about 0.1 to 0.2 eV per atom above measured ones, but those of Pt's alloys with Cr or Fe (CrPt₃, FePt, FePt₃ and Fe₃Pt) lay about as far below.", "r²SCAN can give a metal moments that are too large, or that the real one lacks, and can choose the wrong order."], "structure": {"cell": {"a": 4.126, "b": 5.603, "c": 8.447}, "sites": [["Y", "4i", 0, 0, 0.3015], ["Co", "2b", 0, 0.5, 0.5], ["Ir", "4g", 0, 0.2571, 0]], "relaxed_in": "r²SCAN", "before_relaxation": {"source": "a calculated one from the Alexandria database", "space_group": "Immm", "cell": {"a": 4.156, "b": 5.566, "c": 8.486}, "sites": [["Y", "4i", 0, 0, 0.2998], ["Co", "2b", 0, 0.5, 0.5], ["Ir", "4g", 0, 0.2576, 0]]}}, "values": {"formation_energy_eV_per_atom": -0.676, "energy_above_hull_meV_per_atom": 20, "cohesive_energy_eV_per_atom": 6.12, "band_gap_eV": 0.0, "states_at_fermi_level_per_eV_per_atom": 0.6, "unenhanced_sommerfeld_coefficient_mJ_per_K2_per_mol_of_atoms": 1.41, "density_g_per_cm3": 10.56, "volume_Å3_per_atom": 19.53, "magnetic_order": "antiferromagnetic", "kind_of_order_is_decided_in_this_method": true, "net_moment_μB_per_formula_unit": 0.0, "formation_energy_with_spin_orbit_eV_per_atom": -0.671, "band_gap_with_spin_orbit_eV": 0.0, "states_at_fermi_level_with_spin_orbit_per_eV_per_atom": 0.64, "dimensions_of_bonding": 3, "is_polar": false, "nearest_neighbours_Å": {"Co–Ir": 2.52, "Y–Ir": 2.93}, "neighbours": {"Y": "6 Ir (2 at 2.93 and 4 at 2.99 Å), 4 Co (2 at 3.26 and 2 at 3.28 Å) and 5 Y (1 at 3.35 and 4 at 3.59 Å)", "Co": "4 Ir at 2.52 Å and 8 Y (4 at 3.26 and 4 at 3.28 Å) [icosahedron]", "Ir": "2 Co at 2.52 Å, 2 Ir at 2.72 and 2.88 Å and 6 Y (2 at 2.93 and 4 at 2.99 Å)"}, "lowest_mixture_of_other_formulas": [{"formula": "Y4Ir3", "space_group": "R-3m", "share_of_atoms": 0.467, "formation_energy_eV_per_atom": -0.859, "structure_is_from": "Alexandria"}, {"formula": "Y2CoIr3", "space_group": "R-3m", "share_of_atoms": 0.4, "formation_energy_eV_per_atom": -0.738, "structure_is_by_analogy": true}, {"formula": "Co", "share_of_atoms": 0.133}], "energy_above_that_mixture_meV_per_atom": 20}, "run_times": {"relaxation_and_ground_state": ["The learned potential PET-OMat, first guess at the structure, which DFT may not use (5 atoms): 9 s on 4 vCPUs (AMD EPYC).", "r²SCAN single point, 6 runs: from 12 s (5 atoms, 432 k-points, light settings) to 51 s (5 atoms, 864 k-points, spin-polarised) on 4 vCPUs (Intel Xeon), summing to 2.9 min.", "r²SCAN single point, 4 runs (10 atoms, spin-polarised): from 11 s (432 k-points) to 31 s (288 k-points, light settings) on 16 vCPUs, summing to 76 s.", "r²SCAN relaxation, 4 runs (spin-polarised): from 9 s (5 atoms, 864 k-points, 4 steps) to 33 s (10 atoms, 432 k-points, 4 steps) on 16 vCPUs, summing to 80 s.", "r²SCAN single point with band energies (10 atoms, 432 k-points, bands at 225 k-points, spin-polarised): 38 s on 16 vCPUs (Intel Xeon).", "r²SCAN single point with density of states (10 atoms, 108 k-points, 864-point k-mesh for the density of states, spin-polarised): 20 s on 16 vCPUs (Intel Xeon).", "r²SCAN+SOC single point with density of states (10 atoms, 108 k-points, 864-point k-mesh for the density of states): 90 s on 16 vCPUs (Intel Xeon).", "Together these used 93 vCPU-minutes."]}}